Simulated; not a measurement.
{"property": "binding of a point defect to a dislocation", "host": "ZnSe", "host_structure": "zinc-blende", "dislocation": "perfect screw dislocation", "burgers_vector": "1/2⟨110⟩, 4.01 Å long", "line": "⟨110⟩", "form": "another bonding, which relaxed from the start 'glide set, reconstructed with a double period'", "defect": "interstitial H", "series": ["Interstitials at the perfect screw dislocation (glide set) in ZnSe, by defect", "Interstitial H at the dislocations of ZnSe, by dislocation"], "definition": "The defect's energy in the perfect crystal less that at its best place found at the core, each over the same cell without it, so that a positive value means attraction. The defect is defined by the atoms added and removed, and may take any shape. The main value has the Fermi level at the middle of each method's own gap, and on each side the charge that HSE06 makes stable there, among those found. The cores' own bands keep their filling.", "cell": "A periodic cell of 576 atoms, 16.0 Å long along the line, has two straight dislocations of opposite sign. Each lies 20 Å from the nearest other, and the cell was strained to cancel its mean stress, except along the line. They were begun undissociated, and the cell is too small for widely split partials. One dislocation takes the defect.", "method": "Plane-wave PAW DFT in our DFT code, at 0 K, with no vibrations or spin–orbit coupling. Every run has a cutoff of 330 eV (the middle of its fade, and below the program's default for many elements), with our DFT code's larger frozen core for Se, and Gaussian smearing of 0.01 eV. r²SCAN relaxed the structures, at its own lattice. The values in HSE06 and a dielectric-dependent r²SCAN hybrid (15.6% exact exchange, which is 1/ε∞ in r²SCAN) are single points on those. Each supercell's energy follows our DFT code's search for lower electronic states, magnetic ones included. The reference is a perfect supercell of 576 atoms with the same length along the line. Forces are under 0.02 eV/Å, at the k-point (¼, ¼, ¼). Charged cells have Kumagai and Oba's correction, with r²SCAN's static permittivity (a mean of 9.5), and the two cells are aligned by the potential at the atoms farthest from the cores. A charge counts only where our own test finds its carriers bound to the defect, and not spread through the cell or along a core. A carrier that only a hybrid's own relaxation would trap is missed.", "search": "At the core the learned potential PET-MAD made 96 relaxations, from unlike hollows and other places and from random leaps. At each charge of the main search another learned potential relaxed 76 starts. DFT relaxed 16 structures: the lowest of those, and at other charges its own lowest. The perfect crystal was searched likewise, with 17 in DFT.", "known_errors": "This kind of calculation missed its small check against measurements. In Si, r²SCAN binds neutral O 44% and neutral B 90% more strongly than measured, and neutral Au 53% more weakly, though measurements average over sites. A weaker check of sites, mostly against images of nitride alloys, passed with 9 of 10: in eight cases in GaN, AlN and diamond (four from one experiment) r²SCAN puts the solute on the observed side of the core, as its size alone would, and in GaN it picks the dislocation that gathers more Al, but not the one that gathers more Mg. Binding energies in other hosts, and the charge levels, are unchecked. In 15 repeats, a cell with 1.8 times the atoms changed r²SCAN's binding by 0.025 eV (3%) on average, and by up to 0.08 eV (20%) for a charged dopant in GaAs. In 5, a longer line changed it by 0.016 eV (1%) on average. In 29 random cases, two searches from different seeds, one twice as wide and neither with exchanges of atoms, gave main values within 0.05 eV in 25. For a vacancy and an interstitial in SiC they differed by 0.6 and 0.7 eV (19 and 66%). In 6 cases the energy at some charge differed by over 0.1 eV, so the other charges and the levels are less sure. On 67 bindings in 14 semiconductors, r²SCAN in VASP differed by 0.024 eV (2%) on average, and at most by 0.18 eV (43%), for Cu in InP. That leaves out five in which VASP ended in another spin state, and those in which it gave no value. In 58 tests of r²SCAN, PBEsol and RPBE on small cells, these settings gave forces within 0.5% of those at 600 eV with the default cores.", "charge": {"at_the_core": 1, "in_the_perfect_crystal": 1}, "binding_energy_eV": {"r²SCAN": 0.99, "HSE06": 1.03, "dielectric-dependent r²SCAN hybrid": 1.04}, "agreement": "All find attraction. They span 0.05 eV, or 5% of their mean size.", "by_charge": {"+3": {"r²SCAN at the core": "leaves holes in a band", "r²SCAN in the perfect crystal": "not calculated"}, "+1": {"r²SCAN at the core": "1 Se at 1.47 Å, 0.0 μB", "r²SCAN in the perfect crystal": "1 Se at 1.47 Å, 0.0 μB", "binding_eV": {"r²SCAN": 0.99, "HSE06": 1.03}}, "0": {"r²SCAN at the core": "2 Zn at 1.63–1.64 Å, 1.0 μB", "r²SCAN in the perfect crystal": "1 Zn at 1.84 Å, 1.0 μB", "binding_eV": {"r²SCAN": 1.41}}, "−1": {"r²SCAN at the core": "2 Zn at 1.62–1.63 Å, 0.0 μB", "r²SCAN in the perfect crystal": "2 Zn at 1.74 Å, 0.0 μB", "binding_eV": {"r²SCAN": 1.51, "HSE06": 1.45}}, "−3": {"r²SCAN at the core": "leaves electrons in a band", "r²SCAN in the perfect crystal": "not calculated"}}, "charge_levels": {"about": "Transitions between the charges that count, in eV above the perfect crystal's valence edge, so with no shallow, hydrogen-like ones. HSE06 has only the charges that r²SCAN makes stable, or nearly so, in or near its gap, at the core or in the crystal. The core's are given only within the window in which the clean core stays neutral, as judged by the clean array's bands and by opening or forming a bond to trap two carriers, with like trials of one. Here it's narrowed by a deeper trap, which separate runs found by relaxing a guest's charged form without the guest.", "r²SCAN": {"crystal's_gap": 1.88, "in_the_perfect_crystal": {"+1/−1": 1.31}, "window": [0.12, 1.77], "at_the_core": {"+1/−1": 1.05}, "binding_eV_with_the_Fermi_level_at_the_window's_ends": [0.99, 1.51]}, "HSE06": {"crystal's_gap": 2.42, "in_the_perfect_crystal": {"+1/−1": 1.72}, "window": [0.4, 2.31], "at_the_core": {"+1/−1": 1.51}, "binding_eV_with_the_Fermi_level_at_the_window's_ends": [1.03, 1.45]}}, "by_place": {"about": "r²SCAN's binding at each unlike place that it relaxed, with the charge +1 there and in the perfect crystal.", "columns": ["x from the core's middle (Å)", "y", "the clean site's volume (% over the crystal's)", "nearest atoms", "binding (eV)"], "rows": [[3.6, -0.7, 0.6, "1 Se at 1.47 Å", 0.99], [3.7, -0.8, 0.6, "1 Se at 1.48 Å", 0.98], [0.8, -0.6, 5.6, "1 Se at 1.49 Å", 0.95], [4.9, -1.3, -1.0, "1 Se at 1.47 Å", 0.71], [-0.5, 0.0, 7.1, "2 Zn at 1.65–1.71 Å", 0.14]]}, "structures_in_r²SCAN": {"about": "Of the main states. Atoms are given in Å from the guest, with z along the line, and at the core y normal to {111}. The crystal's nearest neighbours are 2.45 Å apart. An interstitial's clean site is the six nearest atoms of the clean cell. A Löwdin charge depends on its basis, and suits only a comparison of the two places.", "clean_core": {"period_ang": 4.01, "in_8.01_ang_of_line": {"rings_of_3_4_5_or_7_atoms": {}, "atoms_without_their_four_usual_neighbours": {"Se bonded to 3 Zn": 2, "Zn bonded to 3 Se": 2}}, "shortest_and_longest_bonds_ang": {"Zn–Se": [2.31, 2.59]}, "least_and_greatest_bond_angle_deg": [86, 135]}, "at_the_core": {"ang_from_the_core's_middle": 3.6, "clean_site's_Voronoi_volume_percent_over_the_crystal's": 0.6, "electron's_potential_energy_at_the_clean_site_over_the_far_atoms'_eV": 0.22, "nearest_atoms": "1 Se at 1.47 Å", "host_atoms_that_moved_over_0.3_bonds": 1, "Lowdin_charge_e": 0.09, "moment_added_to_the_cell_muB": 0.0, "charge_correction_eV": 0.08, "atoms": ["H 0.00 0.00 0.00", "Se 0.64 -0.22 -1.30", "Se -2.70 0.02 0.07", "Zn -1.57 0.83 2.05", "Se 0.48 -0.06 3.06", "Zn 0.52 -2.71 -1.42", "Zn 2.87 0.83 -0.87", "Zn -0.92 0.81 -2.96", "Zn 0.49 -2.48 2.66", "Se 1.65 -3.33 0.65", "Zn -2.96 -2.40 0.22", "Se -0.95 3.15 -2.09", "Se -1.04 3.26 2.01", "Se 3.90 -0.05 1.13", "Se 2.54 3.21 -0.37", "Se -1.83 -3.31 -1.76", "Zn 2.74 0.83 3.15", "Se -1.80 -3.30 2.24"]}, "in_the_perfect_crystal": {"nearest_atoms": "1 Se at 1.47 Å", "host_atoms_that_moved_over_0.3_bonds": 1, "Lowdin_charge_e": 0.02, "moment_added_to_the_cell_muB": 0.0, "charge_correction_eV": 0.08, "atoms": ["H 0.00 0.00 0.00", "Se 0.00 1.47 -0.01", "Zn 0.00 -2.11 -0.02", "Zn -1.24 1.99 2.13", "Zn 2.48 1.99 -0.02", "Zn -1.24 1.99 -2.16", "Se 1.19 -2.23 2.03", "Se -2.37 -2.23 -0.02", "Se 1.19 -2.23 -2.07", "Se 0.01 1.08 4.00", "Se -3.48 1.08 1.99", "Se 3.48 1.08 2.00", "Se -3.48 1.08 -2.02", "Se 3.48 1.08 -2.03", "Se 0.01 1.08 -4.03", "Zn -0.03 -1.38 4.02", "Zn -3.48 -1.38 2.03", "Zn 3.52 -1.38 1.97", "Zn -3.48 -1.38 -2.07", "Zn 3.52 -1.38 -2.01", "Zn -0.03 -1.38 -4.06"]}}, "run_times": ["r²SCAN relaxation of the host alone in the dipole's cell, with a search for lower electronic states, in our DFT code (576 atoms): 44 s on one H100.", "a search of a defect's sites and shapes, with the learned potential PET-MAD, 2 runs (576 atoms): 448 to 818 s each on 16 vCPUs (AMD EPYC 9755, Intel Xeon).", "r²SCAN relaxation of the defect in the dipole's cell, with a search for lower electronic states, in our DFT code, 16 runs (577 atoms): 46 to 110 s each on one H100.", "relaxations with a learned potential, and not DFT, 10 runs (577 atoms): 14 to 33 s each on one shared H100.", "r²SCAN relaxation of the host after the guest has left, in the dipole's cell, with a search for lower electronic states, in our DFT code, 4 runs (576 atoms): 46 to 53 s each on one H100.", "HSE06 single point of the defect in the dipole's cell, with a search for lower electronic states, in our DFT code, 2 runs (577 atoms): 102 to 103 s each on one H100.", "HSE06 single point of the host alone in the dipole's cell, with a search for lower electronic states, in our DFT code (576 atoms): 98 s on one H100.", "r²SCAN relaxation of carriers that the clean core traps, in the dipole's cell, with a search for lower electronic states, in our DFT code, 8 runs (576 atoms): 47 to 140 s each on one H100.", "dielectric-dependent r²SCAN hybrid single point of the defect in the dipole's cell, with a search for lower electronic states, in our DFT code (577 atoms): 139 s on one H100.", "dielectric-dependent r²SCAN hybrid single point of the host alone in the dipole's cell, with a search for lower electronic states, in our DFT code (576 atoms): 144 s on one H100.", "r²SCAN relaxation of the host alone in the perfect supercell, with a search for lower electronic states, in our DFT code (576 atoms): 46 s on one H100.", "r²SCAN relaxation of the defect in the perfect supercell, with a search for lower electronic states, in our DFT code, 17 runs (577 atoms): 45 to 97 s each on one H100.", "HSE06 single point of the defect in the perfect supercell, with a search for lower electronic states, in our DFT code, 2 runs (577 atoms): 101 s each on one H100.", "HSE06 single point of the host alone in the perfect supercell, with a search for lower electronic states, in our DFT code (576 atoms): 96 s on one H100.", "dielectric-dependent r²SCAN hybrid single point of the defect in the perfect supercell, with a search for lower electronic states, in our DFT code (577 atoms): 137 s on one H100.", "dielectric-dependent r²SCAN hybrid single point of the host alone in the perfect supercell, with a search for lower electronic states, in our DFT code (576 atoms): 143 s on one H100."]}